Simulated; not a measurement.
{"material": "amorphous Ge₇₀Zr₃₀ oxide", "nominal_atomic_percent": {"Ge": 23.33, "O": 66.67, "Zr": 10.0}, "how_its_cells_were_made": "The learned potential PET-MAD-S 1.6 cooled 6 melts of about 100 atoms (starting temperature 3500 to 3700 K) at 78 to 81 K/ps, with its pressure corrected to DFT's, to 45% of their starting temperature, and then to 300 K in a few ps. VASP, in r²SCAN+rVV10 without spin, then relaxed each glass's atoms and volume at 0 K. Springs kept the hot anions from pairing. So fast a quench leaves more disorder than a real glass has, and the composition may really crystallise or unmix.", "cell": "Number 4 of 6. One cell's values scatter about the glass's.", "atoms_in_the_cell": {"Ge": 23, "O": 66, "Zr": 10}, "structure": {"method": "A learned potential's quench, last relaxed in r²SCAN+rVV10 by our DFT code.", "cubic_cell_side_angstrom": 11.38, "positions_angstrom": {"Ge": [[10.05, 7.11, 5.27], [5.67, 9.72, 9.51], [8.37, 4.74, 8.58], [0.22, 4.85, 1.43], [11.28, 7.7, 2.43], [5.05, 5.09, 8.26], [7.33, 8.91, 5.55], [5.46, 4.71, 5.29], [1.74, 0.63, 3.34], [2.64, 9.97, 8.56], [5.37, 8.57, 3.78], [3.92, 2.53, 4.15], [0.65, 8.76, 10.52], [2.39, 4.54, 6.33], [2.2, 0.93, 10.55], [0.65, 3.71, 4.15], [9.56, 10.23, 4.35], [7.94, 7.95, 8.67], [6.74, 2.05, 1.16], [0.97, 10.63, 5.87], [4.69, 3.09, 10.58], [9.47, 10.45, 9.83], [2.38, 8.93, 3.65]], "O": [[1.85, 4.75, 8.08], [8.65, 6.4, 9.07], [10.82, 3.95, 9.77], [3.75, 7.96, 4.28], [6.89, 10.84, 8.99], [3.0, 2.59, 10.69], [10.25, 3.95, 3.83], [1.23, 10.59, 7.58], [7.8, 2.6, 2.41], [11.36, 8.71, 0.76], [10.7, 6.32, 1.51], [1.96, 0.46, 5.11], [4.63, 6.74, 8.19], [1.36, 9.1, 5.06], [7.16, 8.1, 7.09], [2.63, 6.29, 6.18], [9.23, 9.14, 8.68], [5.45, 2.03, 9.47], [0.44, 2.02, 3.56], [8.73, 6.02, 5.17], [9.21, 8.7, 5.35], [11.23, 6.93, 4.05], [4.34, 4.23, 6.78], [1.39, 4.94, 0.12], [7.83, 10.64, 5.12], [4.62, 4.13, 3.87], [3.05, 10.47, 3.11], [9.28, 0.01, 3.02], [9.37, 0.77, 9.35], [5.13, 1.52, 4.85], [4.43, 9.56, 8.21], [6.9, 3.73, 5.27], [4.93, 10.24, 10.96], [1.32, 4.58, 2.79], [7.29, 1.65, 7.12], [5.72, 0.77, 1.77], [9.39, 4.21, 7.29], [2.42, 8.37, 7.53], [2.29, 9.24, 10.16], [0.64, 4.48, 5.74], [10.84, 7.11, 6.81], [2.57, 0.16, 0.64], [10.13, 9.08, 2.92], [0.61, 11.01, 2.52], [6.59, 8.23, 9.75], [8.88, 2.03, 4.77], [6.71, 4.75, 7.93], [2.54, 3.16, 5.15], [0.48, 7.35, 9.52], [10.44, 3.54, 1.14], [5.44, 6.4, 5.54], [7.05, 8.09, 3.97], [5.56, 3.3, 0.68], [0.69, 1.84, 10.29], [4.34, 4.61, 9.77], [7.75, 1.58, 11.21], [3.08, 1.73, 2.85], [10.68, 10.97, 5.47], [11.23, 10.33, 10.2], [8.28, 3.39, 9.67], [8.85, 10.14, 0.03], [1.67, 7.93, 2.45], [5.48, 9.29, 5.49], [2.94, 0.28, 9.13], [10.2, 1.13, 0.96], [5.18, 9.15, 2.2]], "Zr": [[4.22, 7.77, 6.58], [8.92, 4.06, 5.41], [7.28, 1.41, 9.1], [1.35, 3.85, 9.9], [7.09, 1.32, 5.28], [9.93, 2.4, 10.72], [9.73, 2.12, 2.77], [10.34, 10.53, 1.36], [4.35, 10.8, 1.37], [1.13, 6.83, 7.71]]}}, "density": {"method": "The volume that VASP's r²SCAN+rVV10 gave after the learned potential's quench.", "known_error": "It was 4% from the measured density (root mean square) in 45 oxide glasses and dense films.", "g_per_cm3": 4.1}, "thermal_conductivity": {"method": "Calculated by the harmonic theory of Allen and Feldman, in r²SCAN+rVV10 without spin, by our plane-wave PAW DFT code. That relaxed the cell's atoms again at its volume, to 0.003 eV/Å, and found its force constants by perturbation theory, at 500 eV and Γ. They were interpolated to 4×4×4 wavevectors, with the long-ranged forces of the Born charges. A mode's diffusivity sums its couplings to the others by the heat flux, and we gave that sum's delta function a Gaussian's standard deviation of 1.1 meV, which is four spacings of the lower half of the modes. The modes have Bose–Einstein statistics, and the structure is frozen at every temperature. Anharmonicity, the long free paths of sound waves, any electrons' heat and a film's interfaces are left out.", "known_error": "It usually reads low, and it failed its check on films. For about 55 bulk oxide glasses at room temperature, it gave a median 0.8 of the measured value, and 0.65 to 1.1 for eight in ten. About a quarter of those were measured as diffusivities, which we multiplied by our own heat capacities. For 19 oxide and nitride films the median was 0.8 too, but that range was 0.5 to 1.6, and it predicted the changes between one laboratory's films no better than assuming none. In–Zn and In–Ga–Zn oxides read 0.45 to 0.75, and no oxide of Hf or Zr could be checked. Other temperatures are nearly unchecked, and the cold values can be much lower still, as Si₃N₄'s was at 100 K.", "at_300_k_w_per_m_k": 0.62, "along_x_y_and_z_at_300_k_w_per_m_k": [0.623, 0.599, 0.636], "by_temperature_w_per_m_k": {"100 K": 0.355, "150 K": 0.462, "200 K": 0.532, "250 K": 0.583, "300 K": 0.62, "400 K": 0.668, "500 K": 0.696, "600 K": 0.714}}, "dielectric_response": {"method": "Perturbation theory in r²SCAN+rVV10 by our DFT code, on a shifted 2×2×2 mesh, with the ions' part from the harmonic modes at Γ. One soft mode can dominate that part in a cell.", "known_error": "These weren't themselves checked against measurements. In 356 oxide cells both constants were a median 2% above those of a method in VASP, whose static constant erred by about 25% against measured oxides. That one was 1.6 to 1.8 times too high for five of nine films with much La or Zr, and only 0.4 to 0.6 of the four highest measured constants, those of Nb₂O₅, SrTa₂O₆, LaLuO₃ and a bismuth borate.", "electronic_dielectric_constant": 3.15, "static_dielectric_constant": 9.28, "mean_born_charges_e": {"Ge": 3.5, "O": -1.93, "Zr": 4.7}}, "run_times": ["r²SCAN+rVV10 relaxation, perturbation theory with a field and Allen–Feldman sums in our DFT code (99 atoms): 614 s on 16 vCPUs (AMD EPYC)."]}